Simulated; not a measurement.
{"formula": "Sr2InN2", "space_group": "Cmce", "property": "orbital make-up of the electronic states", "method": {"name": "r²SCAN, with Löwdin's projections of the states", "program": "our DFT code", "known_error": "In our tests on 61 crystals, our DFT code and VASP agreed within 0.05 eV on a centre and 1 point on a share nine times in ten, but another choice of orbitals often changes a share by 10 to 60% of itself, and typically moves a centre by 0.1 eV, or by 0.3 for an early metal's d and 0.7 for a metal's p."}, "notes": ["Our DFT code projects the states on free atoms' orbitals, made orthogonal by Löwdin's method, and our own script averages over energy, so counts and shares are approximate.", "A shell's centre is the mean energy of the middle 80% of its filled states, over all its element's atoms, and its marks are the means around their 10% and 90% points. Its count includes its share of the bonds, so a formally empty shell has one too.", "What a shell has below the lowest energy that is counted, as in the 2s bands of N, O and F, is left out, so its count can be short.", "Energies are from the Fermi level, and states are counted down to −12 eV, or −17 for In 5s. A shell may have gaps between its marks, so its centre is a mean and needn't be a level. Weight in a distant band can pull a mark far out, and the centre too.", "Densities of states are of both spins, and are converged to about 5%, except beside narrow peaks and in dips. Those at the Fermi level are averaged over about 0.1 eV, so beside a steep edge they take in its tail.", "The rest of the states lies in shells that aren't named, such as most elements' outer s, or in no orbital, as between the atoms. Most metals' empty p shells aren't projected on, so their neighbours' counts and shares take in part of that weight.", "The empty d shell of Sr is projected on for the shares, and not for the counts.", "The d shell of Sr is wide enough to take in part of the neighbours' states, so its weight at the Fermi level can be too high.", "These states are calculated without spin–orbit coupling, which would split In 5p."], "caution": "The crystal's structure or ground state is in some doubt; see the notes after the results.", "structure": {"cell": {"a": 5.355, "b": 11.945, "c": 12.751}, "sites": [["Sr", "8f", 0, 0.0377, 0.142], ["Sr", "8f", 0, 0.1405, 0.5502], ["In", "8f", 0, 0.2368, 0.3212], ["N", "8f", 0, 0.0631, 0.3601], ["N", "8f", 0, 0.1546, 0.9499]], "relaxed_in": "r²SCAN", "starting_structure": "a calculated one from the Materials Project"}, "values": {"filled_shells": {"In 5s": {"electrons_per_atom": 1.1, "centre_eV": -5.42, "lower_mark_eV": -12.3, "upper_mark_eV": -2.7}, "In 5p": {"electrons_per_atom": 1.7, "centre_eV": -2.35, "lower_mark_eV": -8.6, "upper_mark_eV": -0.6}, "N 2p": {"electrons_per_atom": 4.5, "centre_eV": -1.19, "lower_mark_eV": -2.8, "upper_mark_eV": -0.4}}, "states_at_the_fermi_level_per_eV_per_atom": 0.38, "mean_states_per_eV_per_atom_in_ranges_from_the_fermi_level": {"−1.5 to 0 eV": 0.96, "−0.3 to 0 eV": 0.62, "0 to 0.3 eV": 0.28, "0 to 1.5 eV": 0.13}, "shares_at_the_fermi_level_percent": {"N 2p": 63, "In 5p": 15, "Sr 4d": 14, "In 5s": 3, "the rest": 5}, "states_at_the_fermi_level_per_eV_per_atom_of_its_element": {"Sr 4d": 0.14, "In 5s": 0.058, "In 5p": 0.28, "N 2p": 0.6}}, "ground_state": {"method": "r²SCAN", "program": "our DFT code", "energy_above_hull_meV_per_atom": 88, "magnetic_order": "ferromagnetic", "kind_of_order_is_decided_in_this_method": false}, "notes_on_the_results": {"notes": ["Within 1.5 eV of the Fermi level the density of states, per eV and atom and averaged over about 0.1 eV, is highest (1.56) at −0.75 eV. It stays above half of that from −1.23 to −0.33 eV. Within 1.5 eV of the Fermi level it is lowest (0.029) at the upper end of that range.", "The remaining notes are on the crystal's structure and ground state.", "The magnetic order is undecided, since the lowest states are too close to rank with confidence. DFT often gives a metal weak moments that the real one lacks, so this one's may not be real."]}, "run_times": {"this_property": ["Our DFT code, r²SCAN single point with density of states, 6 runs (20 atoms, 1,176-point k-mesh for the density of states, spin-polarised): from 5.5 min to 12 min (both of those: 605 k-points) on 16 vCPUs (Intel Xeon), summing to 42 min.", "Of these, the runs added for the analysis of the shells (methods run: r²SCAN) used 6.6 vCPU-hours.", "Of these, the runs added for the analysis of the Fermi level (methods run: r²SCAN) used 4.7 vCPU-hours.", "A calculation may also rest on runs that weren't added for it."]}}